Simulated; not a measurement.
{"formula": "Sc5Pd2Bi", "space_group": "I4/mcm", "property": "electric field gradients and quadrupole couplings", "method": {"name": "r²SCAN", "program": "our DFT code", "known_error": "In our tests on 74 crystals, 83 quadrupole couplings of various elements lay typically 10% from the measured ones, and within 25% four times in five, though small ones can be far off."}, "notes": ["The gradients are for atoms at rest. Vzz is the tensor's principal value of largest size. A coupling is the size of eQVzz/h, for the isotope's tabulated quadrupole moment Q (Stone, IAEA, INDC(NDS)-0833, 2021, and for Bi arXiv:2503.19488). A site's number counts its element's sites in the structure's order. The gradients are calculated with harder PAW data than usual, which can change the gradients at elements other than Bi by about a tenth.", "Spin–orbit coupling is left out, which can move the gradients at and beside Bi. In our tests it moved some heavy elements' by next to nothing, and Bi's in Bi₂Se₃ by over half.", "The gradient at Pd is what is left of large parts that cancel. In our repeats of gradients over 0.3 × 10²¹ V/m² that passed our other checks, our DFT code's and VASP's sizes differed by over a quarter at 3 of 36 sites of Pd and 12 of 55 of Pt."], "caution": "Some of these results are doubtful; see the notes after them.", "structure": {"cell": {"a": 7.309, "c": 12.906}, "sites": [["Sc", "4c", 0, 0, 0], ["Sc", "16l", 0.1518, 0.6518, 0.1425], ["Pd", "8h", 0.3606, 0.8606, 0], ["Bi", "4a", 0, 0, 0.25]], "relaxed_in": "r²SCAN", "starting_structure": "a calculated one, made by putting other elements into a structure from the Materials Project or the Crystallography Open Database and relaxing it with the learned potential PET-OMat"}, "values": {"sites": {"Sc1": {"Vzz_1e21_V_per_m2": 3.63, "asymmetry": 0.0, "isotope": "45Sc", "quadrupole_coupling_size_MHz": 19.3, "highest_NQR_line_MHz": 4.14}, "Sc2": {"Vzz_1e21_V_per_m2": 1.58, "asymmetry": 0.66, "isotope": "45Sc", "quadrupole_coupling_size_MHz": 8.41, "highest_NQR_line_MHz": 1.72}, "Pd": {"Vzz_1e21_V_per_m2": 7.73, "asymmetry": 0.32, "isotope": "105Pd", "quadrupole_coupling_size_MHz": 123, "highest_NQR_line_MHz": 36.3}, "Bi": {"Vzz_1e21_V_per_m2": 4.51, "asymmetry": 0.0, "Vzz_axis": "along c (towards a neighbouring Sc)", "isotope": "209Bi", "quadrupole_coupling_size_MHz": 46.0, "highest_NQR_line_MHz": 7.67}}}, "ground_state": {"method": "r²SCAN", "program": "our DFT code", "energy_above_hull_meV_per_atom": 35, "magnetic_order": "none"}, "notes_on_the_results": {"notes": ["By Löwdin's projections, Bi's p orbital along the axis of Vzz holds 1.35 electrons, and the two across it 1.37 each on average. These counts move charge from anions to cations, so they compare only between sites with like neighbours, and to about 0.03 electron. In our tests an imbalance of under 0.2 electron followed the gradient poorly.", "At Sc1, Sc2 and Pd, a coarser mesh of k-points may change the gradient by up to a quarter, or by 0.04 × 10²¹ V/m² where it is small."]}, "run_times": {"this_property": ["Our DFT code, r²SCAN single point with electric field gradients (16 atoms, 600 k-points, 800 eV cutoff): 76 s on 16 vCPUs (Intel Xeon).", "Our DFT code, r²SCAN single point with electric field gradients (16 atoms, 245 k-points, 800 eV cutoff): 3.1 min on 4 vCPUs (Intel Xeon).", "Our DFT code, r²SCAN single point (16 atoms, 245 k-points): 59 s on 4 vCPUs (Intel Xeon).", "Together these used 37 vCPU-minutes."]}}